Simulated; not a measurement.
{"formula": "SrFe2Si2", "space_group": "I4/mmm", "property": "altermagnetism and spin splitting", "method": {"name": "r²SCAN", "program": "dft", "known_error": "Its classing of a given order agreed with a second analysis for all 137 antiferromagnets in our tests, so it is as sure as the calculated order and structure."}, "notes": ["In the calculated order, spins are opposed in all of the Fe–Fe pairs at 2.92 Å and in none at 4.14 Å. The real crystal's pattern can be another.", "The remaining notes are on the crystal's structure and ground state.", "r²SCAN puts the magnetic metals Cr, Fe and Co too low in energy beside many of their compounds, so one that has been made can seem unstable, most of all where that element is among its competing phases.", "r²SCAN can give a metal moments that are too large, or that the real one lacks, and can choose the wrong order."], "values": {"is_altermagnet": false, "largest_spin_moment_within_a_sphere_μB": 2.12}, "structure": {"cell": {"a": 4.136, "c": 10.387}, "sites": [["Sr", "2a", 0, 0, 0], ["Fe", "4d", 0, 0.5, 0.25], ["Si", "4e", 0, 0, 0.3503]], "relaxed_in": "r²SCAN", "starting_structure": "a calculated one from the Open Quantum Materials Database"}, "ground_state": {"method": "r²SCAN", "program": "dft", "energy_above_hull_meV_per_atom": 108, "magnetic_order": "antiferromagnetic"}, "notes_on_the_results": {"notes": ["It isn't an altermagnet, since an inversion takes one spin's atoms to the other's, which makes the two spins' bands the same at every k-point. None of the orders that were searched is one.", "The remaining notes are on the crystal's structure and ground state.", "Another structure of this formula, one built by analogy with a form of SrCo₂Si₂, in space group I4/mmm too, with much the same sites but 3% smaller in volume, lies 5 meV per atom below the crystal."]}}